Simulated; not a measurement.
{"formula": "MgZnSe2", "space_group": "Pna2_1", "property": "point defect", "of": {"defect": "Zn on Mg's site"}, "method": {"name": "r²SCAN+rVV10 supercell at one k-point, searched from several starting structures in PBEsol, corrected for its size, and set against HSE06's band edges", "program": "VASP 6.6.1, with our DFT code for the band edges and the permittivity, and pydefect 0.10.1 for the correction"}, "notes": ["Charges from +2 to −2 were calculated, in a supercell of 48 atoms whose images lie 9.7 Å apart. There, at one mean-value k-point, away from Γ, VASP relaxed 17 defect structures with PBEsol, and then, with r²SCAN+rVV10, the best at each charge that the defect held. A relaxation stops, often at its first step in the second functional, once it is predicted to gain under 4 meV more in the first or 8 meV in the second, and that gain is counted. One that runs out of steps may have up to 50 meV left. The size correction (after Kumagai and Oba) uses a static permittivity of 7.7 to 8.1 by axis.", "An electron that might trap itself beside it wasn't sought. Only the nearest neighbours are listed, so longer bonds may be left out. HSE06 often makes so wide a gap too narrow, by a few tenths of an eV or, in the widest, by over 2 eV, so levels may lie further from one edge or both than is given, and one just inside the true gap may be missed. The edges' error also passes into the formation energies of charged states, and of those with a shallow or localised carrier.", "The remaining notes are on the crystal's structure and ground state.", "The gap in r²SCAN+rVV10 is typically 20 to 30% too narrow, by our tests."], "caution": "Some of these results are doubtful; see the notes after them.", "values": {"host_band_gap_eV": 3.12, "stable_charges": [0], "transition_levels": [], "formation_energy_with_fermi_level_at_valence_band_top_eV": {"+2": 0.89, "0": 0.02}, "formation_energy_with_fermi_level_in_mid_gap_eV": 0.02, "growth_for_these_energies": {"favours_the_defect": "most", "chemical_potentials_from_elements_at_0_K_eV": {"Zn": 0.0, "Mg": -1.29}, "in_equilibrium_with": ["the phases into which the crystal would decompose, in its place", "solid MgSe from the Materials Project", "solid ZnSe from the Materials Project"]}}, "structure": {"cell": {"a": 7.081, "b": 8.201, "c": 6.677}, "sites": [["Mg", "4a", 0.0867, 0.1235, 0], ["Zn", "4a", 0.0802, 0.6258, 0.0021], ["Se", "4a", 0.0743, 0.6182, 0.3691], ["Se", "4a", 0.0912, 0.1324, 0.3847]], "relaxed_in": "r²SCAN+rVV10", "starting_structure": "a calculated one from the Alexandria database"}, "ground_state": {"method": "r²SCAN+rVV10", "program": "our DFT code", "energy_above_hull_meV_per_atom": 24, "magnetic_order": "none"}, "notes_on_the_results": {"notes": ["Aligned by the mean electrostatic potential, HSE06's valence-band top lies 0.33 eV below r²SCAN+rVV10's, and its conduction-band bottom 0.15 eV above r²SCAN+rVV10's, whose gap is 2.64 eV with the supercell's settings. Unless it is said below, a deep level stays put while those edges move, so its depth changes by that edge's shift.", "The defect is neutral at every Fermi level, with no level in the gap. No positive state was found to be stable in the gap (though the crossing (+2/0) lies only 0.43 eV inside the valence band).", "At a charge of 0, it has 4 Se at 2.46 Å, where Mg had 4 Se at 2.56 Å.", "These energies put the crystal 24 meV per atom above its competing phases of other formulas, which is within the functional's error, so it is taken as level with them, which narrows the chemical potentials' range or fixes them.", "With the Fermi level at the valence-band top, the formation energy is 7.79 eV at a charge of −2. By these runs that charge is never stable, and in a larger cell the defect may not keep it."], "on_the_method": {"known_error": "This sort of defect wasn't checked systematically, but donors' levels deeper than 0.1 eV were 0.4 eV from measured ones on average, and anion vacancies' 0.6 eV; formation energies were 0.5 eV off for Schottky and Frenkel pairs, nearly all in halides, and a like calculation of neutral oxygen vacancies was 0.8 eV off."}}, "run_times": {"this_property": ["Our DFT code, r²SCAN single point, 2 runs (16 atoms): 19 s (36 k-points) and 34 s (96 k-points) on 4 vCPUs (AMD EPYC).", "Our DFT code, r²SCAN single point with band energies (16 atoms, 36 k-points, bands at 72 k-points): 19 s on 16 vCPUs (AMD EPYC).", "Our DFT code, r²SCAN single point with band energies (16 atoms, 36 k-points, bands at 5 k-points): 22 s on 4 vCPUs (AMD EPYC).", "Our DFT code, HSE06 single point (16 atoms, 36 k-points): 2.2 min on 16 vCPUs (AMD EPYC).", "Our DFT code, r²SCAN single point with band energies (16 atoms, 54 k-points, bands at 4 k-points): 27 s on 4 vCPUs (AMD EPYC).", "Our DFT code, r²SCAN DFPT Γ-point phonons, permittivity and Born charges with their ground state (16 atoms, 48 k-points, further k-points of its own for the field's response): 2.1 min on 16 vCPUs (AMD EPYC).", "pydefect, finite-size charge corrections, 19 runs: 3 to 5 s each on 4 vCPUs (AMD EPYC), summing to 67 s.", "Its runs, timed or not, include those on the perfect crystal, and any on an element, but not those behind its hull of competing phases."]}}